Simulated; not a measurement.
{"formula": "K2SbCl5", "space_group": "P2_1/c", "property": "relaxed structure and formation energy", "method": {"name": "r²SCAN+rVV10", "program": "dft", "known_error": "On compounds with a large volume per atom in our tests, it missed measured formation enthalpies by 0.06 eV per atom and volumes by 1.7% on average. Its competing phases and elements may have used one too. Put on one zero, their energies agreed within 0.13 meV per atom in nine of ten, but about one magnetic run in fifty ended in another state."}, "notes": ["A learned potential took the relaxation's first steps, and DFT finished it. No distortion of lower symmetry was looked for, except any that an order of spins or orbitals brings, so the crystal may be unstable against one.", "The values with spin–orbit coupling rest on a further run, with no atom moved. All the others leave it out.", "The hull is built from a list of measured and predicted phases of these elements, in the same method. Most of those were relaxed by a learned potential and then loosely by DFT, which in a few left the potential's cell as it was.", "A label such as K1 counts that element's sites, in the structure's order.", "The formation energy is relative to bcc K, rhombohedral Sb and Cl₂ molecules.", "Our list of phases has no other structure of this formula, so none was compared.", "The gap of a halide in r²SCAN+rVV10 is typically 25 to 35% too narrow, by our tests."], "structure": {"cell": {"a": 8.833, "b": 12.242, "c": 8.819, "beta": 110.81}, "sites": [["K", "4e", 0.1223, 0.1267, 0.1565], ["K", "4e", 0.3163, 0.6738, 0.9107], ["Sb", "4e", 0.3177, 0.0074, 0.7998], ["Cl", "4e", 0.0791, 0.1387, 0.7877], ["Cl", "4e", 0.1116, 0.6181, 0.1417], ["Cl", "4e", 0.2594, 0.5953, 0.5525], ["Cl", "4e", 0.3288, 0.0769, 0.5326], ["Cl", "4e", 0.4855, 0.1547, 0.2017]], "relaxed_in": "r²SCAN+rVV10", "before_relaxation": {"source": "a calculated one from the Materials Project", "space_group": "P2_1/c", "cell": {"a": 8.937, "b": 12.475, "c": 8.902, "beta": 110.31}, "sites": [["K", "4e", 0.1268, 0.1285, 0.1573], ["K", "4e", 0.3156, 0.6733, 0.9103], ["Sb", "4e", 0.3154, 0.0063, 0.7997], ["Cl", "4e", 0.083, 0.139, 0.789], ["Cl", "4e", 0.1108, 0.6148, 0.1426], ["Cl", "4e", 0.2568, 0.5943, 0.5496], ["Cl", "4e", 0.3306, 0.0751, 0.5363], ["Cl", "4e", 0.4912, 0.153, 0.2026]]}}, "values": {"formation_energy_eV_per_atom": -1.736, "energy_above_hull_meV_per_atom": 0, "cohesive_energy_eV_per_atom": 3.14, "band_gap_eV": 3.61, "gap_is_direct": false, "least_direct_gap_eV": 3.63, "density_g_per_cm3": 2.81, "volume_Å3_per_atom": 27.86, "magnetic_order": "none", "formation_energy_with_spin_orbit_eV_per_atom": -1.732, "band_gap_with_spin_orbit_eV": 3.54, "least_direct_gap_with_spin_orbit_eV": 3.55, "dimensions_of_bonding": 3, "is_polar": false, "nearest_neighbours_Å": {"Sb–Cl": 2.41, "K–Cl": 3.11}, "neighbours": {"K1": "8 Cl (7 at 3.11 to 3.24 and 1 at 3.82 Å) [1 more Cl at 4.13 Å]", "K2": "9 Cl at 3.11 to 3.51 Å", "Sb": "5 Cl at 2.41 to 2.76 Å", "Cl1": "1 Sb at 2.62 Å and 4 K (3 at 3.14 to 3.33 and 1 at 3.82 Å)", "Cl2, Cl4 and Cl5": "1 Sb at 2.41 to 2.64 Å and 3 K at 3.11 to 3.51 Å", "Cl3": "1 Sb at 2.76 Å and 4 K (1 at 3.17, 1 at 3.20 and 2 at 3.24 Å)"}, "shortest_distances_of_other_pairs_Å": {"Sb–Sb": 3.85}, "lowest_mixture_of_other_formulas": [{"formula": "K3SbCl6", "space_group": "P2_1/c", "share_of_atoms": 0.75, "formation_energy_eV_per_atom": -1.838, "structure_is_by_analogy": true}, {"formula": "KSb2Cl7", "space_group": "P-1", "share_of_atoms": 0.25, "formation_energy_eV_per_atom": -1.352, "structure_is_by_analogy": true}], "energy_above_that_mixture_meV_per_atom": -20}, "notes_on_the_results": {"notes": ["The relaxed crystal is itself among the listed phases, one from the Materials Project, and the Materials Project or the COD lists a sample in its space group.", "No moments survive from a start with parallel spins.", "The band gap is indirect, from a point near k = (0.51, 0, −0.38) to a point near k = (0.33, 0, 0.33). At their nearest, the two edges' k-points lie 0.13 Å⁻¹ apart. The least direct gap lies at a point near k = (0.62, 0, −0.34). Here k is in the reciprocal axes of the conventional cell."]}, "run_times": {"relaxation_and_ground_state": ["The learned potential PET-MAD, first guess at the structure, which DFT may not use (32 atoms): 13 s on 4 vCPUs (AMD EPYC).", "r²SCAN+rVV10 single point, 2 runs (32 atoms): 17 s (48 k-points) and 20 s (12 k-points, spin-polarised) on 16 vCPUs (AMD EPYC).", "r²SCAN+rVV10 single point (32 atoms, 8 k-points): 20 s on 4 vCPUs (AMD EPYC).", "r²SCAN+rVV10 relaxation (32 atoms, 12 k-points, 6 steps): 21 s on 16 vCPUs (AMD EPYC).", "r²SCAN+rVV10 single point with band energies, 3 runs (32 atoms, 12 k-points): from 21 s (bands at 33 k-points) to 37 s (bands at 55 k-points) on 16 vCPUs (AMD EPYC), summing to 83 s.", "r²SCAN+rVV10+SOC single point with band energies (32 atoms, 8 k-points, bands at 15 k-points): 41 s on 16 vCPUs (AMD EPYC).", "Together these used 51 vCPU-minutes."]}}